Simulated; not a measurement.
{"formula": "LuVO4", "space_group": "I4_1/a", "property": "point defect", "of": {"defect": "interstitial Lu"}, "method": {"name": "HSE06 supercell at one k-point, with the atoms held where r²SCAN left them after a search in PBEsol, and corrected for its size", "program": "VASP 6.6.1, with our DFT code for the band gap and the permittivities, and pydefect 0.10.1 for the correction", "known_error": "This sort of defect wasn't checked systematically, but donors' levels deeper than 0.1 eV were 0.3 eV from measured ones on average, and anion vacancies' 0.5 eV."}, "notes": ["Charges from +3 to −1 were calculated, in a supercell of 60 atoms whose images lie 9.6 Å apart. There, at one mean-value k-point, away from Γ, VASP relaxed 19 defect structures with PBEsol, and then, with r²SCAN, the best at each charge that the defect held. A relaxation stops, often at its first step in the second functional, once it is predicted to gain under 4 meV more in the first or 8 meV in the second, and that gain is counted. One that runs out of steps may have up to 50 meV left. The size correction (after Kumagai and Oba) uses a static permittivity of 12.2 to 17.7 by axis.", "Each charge's spin was chosen at a k-point that splits degenerate levels, and in PBEsol unless another came close there, so a higher one may be the true one. Only its likeliest places were calculated, so a lower one may have been missed. Only the nearest neighbours are listed, so longer bonds may be left out.", "In such a compound of V, HSE06's gap may be too wide as well as too narrow, and the levels' depths err with it.", "The remaining notes are on the crystal's structure and ground state.", "A real form can lie above another if it is made at high pressure or temperature. DFT can also misrank two forms, as r²SCAN puts rutile above anatase, and hcp Co above bcc.", "In our tests on thirteen oxides of pentavalent V, the gap in r²SCAN was from 13% narrower than the measured one to 30% wider, and more often wider."], "caution": "Some of these results are doubtful; see the notes after them.", "values": {"host_band_gap_eV": 4.17, "stable_charges": [3, 2, 0], "further_charges_may_be_stable": true, "transition_levels": [{"charges": "+3/+2", "above_valence_band_eV": 2.3, "below_conduction_band_eV": 1.87}, {"charges": "+2/0", "above_valence_band_eV": 2.77, "below_conduction_band_eV": 1.41}]}, "structure": {"origin_choice": 2, "cell": {"a": 4.97, "c": 10.991}, "sites": [["Lu", "4a", 0, 0.25, 0.125], ["V", "4b", 0, 0.25, 0.625], ["O", "16f", 0.1502, 0.006, 0.2938]], "relaxed_in": "r²SCAN", "starting_structure": "a calculated one from the Materials Project"}, "ground_state": {"method": "r²SCAN", "program": "our DFT code", "energy_above_hull_meV_per_atom": 21, "magnetic_order": "none"}, "notes_on_the_results": {"notes": ["VASP then ran HSE06 on five of the defect's structures and on the perfect cell, with the atoms held. Those are the states that were stable in r²SCAN or might become so, and the hybrid hasn't tested any other charge. The valence-band top is the perfect cell's highest level, moved by r²SCAN's step from its k-point to the true top, and the gap of 4.2 eV is HSE06's by our DFT code.", "As the Fermi level rises through the gap, the defect's charge goes from +3 to +2, then 0. (+3/+2) lies 2.30 eV above the valence-band top and 1.87 eV below the conduction-band bottom. (+2/0) lies 2.77 eV above the valence-band top and 1.41 eV below the conduction-band bottom. It takes more than one electron at once, but there the charge +1 lies 0.04 eV higher, so near that a negative U isn't shown. No negative state was found to be stable in the gap.", "Counting from the valence-band top, the study from r²SCAN's energies, in the same gap, has (+3/+2) at 2.57 eV; (+2/+1) unsettled at 2.89 eV; (+1/0) at 3.29 eV. That study's energy at a charge of +2 isn't plain r²SCAN's, whose self-interaction tends to spread a carrier. The trapped electron's energy is taken from its orbital, as calculated in the same structure without that carrier.", "At a charge of +3, it has 6 O at 1.98 to 2.31 Å, and one V atom has moved 1.3 Å away from it. At a charge of +2, with one unpaired electron and 92% of the atoms' spin on one V, it has 6 O at 1.99 to 2.34 Å, and one V atom has moved 1.3 Å away from it. At a charge of 0, with one unpaired electron and 91% of the atoms' spin on three V, it has 6 O at 2.08 to 2.15 Å.", "At a charge of +1, HSE06 leaves a force of 1.4 eV/Å, net of any in the perfect cell, on an atom of a localised state that misses being stable by 0.04 eV, so that state might gain up to some tenths of an eV by relaxing. With self-interaction taken out, the study in r²SCAN traps an electron 1.60 eV from the conduction-band bottom, at a charge of +2. Methods can differ by half an eV or more on such a carrier, even on one structure.", "The remaining notes are on the crystal's structure and ground state.", "The crystal's relaxation began in space group C2/c with 12 atoms in the primitive cell, and ended within 0.03 Å of the higher symmetry of space group I4_1/a.", "The crystal lies 21 meV per atom above another structure of this formula, a measured one (COD 9013518) in space group I4_1/amd."]}, "run_times": {"this_property": ["Our DFT code, r²SCAN single point (12 atoms, 75 k-points): 6 s on 4 vCPUs (AMD EPYC).", "Our DFT code, HSE06 single point with band energies (12 atoms, 75 k-points, bands at 2 k-points): 39 s on 16 vCPUs (AMD EPYC).", "Our DFT code, r²SCAN single point with band energies (12 atoms, 128 k-points, bands at 4 k-points): 9 s on 4 vCPUs (AMD EPYC).", "Our DFT code, r²SCAN DFPT Γ-point phonons, permittivity and Born charges with their ground state (12 atoms, 128 k-points, further k-points of its own for the field's response): 24 s on 16 vCPUs (AMD EPYC).", "pydefect, finite-size charge corrections, 31 runs: 2 to 5 s each on 4 vCPUs, summing to 90 s.", "Its runs, timed or not, include those on the perfect crystal, and the semilocal search for the defect's structures."]}}